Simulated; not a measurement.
{"formula": "La3WN5", "space_group": "I4/mcm", "property": "lattice thermal conductivity", "of": {"temperature_K": 300}, "method": {"name": "harmonic phonons by finite displacements in r²SCAN", "program": "Our DFT code for the forces and phonopy 4.13 for the interpolation, with our own scripts for the force constants and sums", "known_error": "In our tests of r²SCAN, 11 of 136 crystals with a measured structure had an imaginary mode, and in 7 crystals whose lowest mode was at 20i to 73i cm⁻¹, VASP's lay within 9 cm⁻¹ of it."}, "notes": ["Wavevectors q are in the reciprocal axes of the conventional cell.", "The values leave out spin–orbit coupling."], "caution": "Some of these results are doubtful; see the notes after them.", "structure": {"cell": {"a": 6.953, "c": 11.781}, "sites": [["La", "4a", 0, 0, 0.25], ["La", "8h", 0.1793, 0.6793, 0], ["W", "4b", 0, 0.5, 0.25], ["N", "4c", 0, 0, 0], ["N", "16l", 0.1493, 0.6493, 0.3462]], "relaxed_in": "r²SCAN", "starting_structure": "a calculated one from the Open Quantum Materials Database"}, "values": {"conductivity_W_per_m_K": null}, "ground_state": {"method": "r²SCAN", "program": "our DFT code", "energy_above_hull_meV_per_atom": 26, "magnetic_order": "none"}, "notes_on_the_results": {"notes": ["No conductivity was calculated, since the Boltzmann equation needs every phonon to be real.", "There are imaginary modes at 4 of the 4 wavevectors that were calculated. The lowest calculated mode is 152i cm⁻¹ at the zone-boundary point q = (0, 0, 1). It has 84% of its kinetic energy on N and 16% on La. N moves furthest. So the crystal would distort at 0 K, unless zero-point motion prevents it. Heat can make such a structure stable, which harmonic phonons can't show.", "The remaining notes are on the crystal's structure and ground state.", "The crystal lies 26 meV per atom above another structure of this formula, one from our own calculations in space group P6_3mc.", "At its size, the gap in r²SCAN is typically 20 to 40% too narrow, by our tests, and can be under half the real one."]}, "run_times": {"this_property": ["Our DFT code, r²SCAN single point (18 atoms, 128 k-points): 32 s on 4 vCPUs (AMD EPYC).", "Our DFT code, r²SCAN single point, 41 runs: from 15 s (18 atoms, 128 k-points) to 1.7 min (36 atoms, 64 k-points) on 16 vCPUs, summing to 30 min.", "Our DFT code, r²SCAN DFPT permittivity and Born charges with their ground state (18 atoms, 75 k-points, further k-points of its own for the field's response): 32 s on 16 vCPUs (AMD EPYC).", "phonopy, phonon spectrum and thermal properties from given force constants (18 atoms): 3 s on 4 vCPUs (AMD EPYC).", "phonopy, phonon density of states from given force constants (18 atoms): 2 s on 4 vCPUs (AMD EPYC).", "Together these used 8.2 vCPU-hours."]}}